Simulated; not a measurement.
{"formula": "C8H14N4O", "space_group": "P-1", "property": "Bader charges", "method": {"name": "r²SCAN+rVV10, with Bader's analysis of the density", "program": "our DFT code", "known_error": "In our tests on over 100 crystals, our DFT code's and VASP's mean charges of an element differed by 0.01 e in the median, and by about 0.3 e at most, in perchlorates, where our DFT code's match a calculation with all the electrons."}, "notes": ["Sites are numbered by element in the order of the structure's list, and are given only where an element's atoms differ by 0.05 e or more.", "A Bader charge is not an oxidation state: in a salt it's usually smaller, and in an alloy it also counts how the atoms share the space.", "Our own script averages the atoms' charges, and gives any maximum of the density on a bond between two like atoms of a non-metal or metalloid to those atoms.", "The remaining notes are on the crystal's structure and ground state.", "In a crystal of molecules, the gap in r²SCAN+rVV10 was typically 35 to 45% narrower than by G₀W₀ in our tests."], "structure": {"cell": {"a": 5.675, "b": 8.677, "c": 10.106, "alpha": 66.91, "beta": 79.73, "gamma": 87.89}, "sites": [["C", "2i", 0.0265, 0.2685, 0.2157], ["C", "2i", 0.1766, 0.1375, 0.305], ["C", "2i", 0.2492, 0.1552, 0.4332], ["C", "2i", 0.2648, 0.8535, 0.1353], ["C", "2i", 0.2648, 0.6166, 0.3807], ["C", "2i", 0.3471, 0.2234, 0.7582], ["C", "2i", 0.4099, 0.7192, 0.2293], ["C", "2i", 0.4512, 0.61, 0.1407], ["H", "2i", 0.0102, 0.3758, 0.2465], ["H", "2i", 0.0583, 0.0608, 0.1064], ["H", "2i", 0.0991, 0.3134, 0.0984], ["H", "2i", 0.0967, 0.1885, 0.4984], ["H", "2i", 0.0862, 0.5815, 0.3735], ["H", "2i", 0.155, 0.783, 0.7674], ["H", "2i", 0.248, 0.6887, 0.4491], ["H", "2i", 0.2462, 0.3351, 0.7099], ["H", "2i", 0.2459, 0.1465, 0.8651], ["H", "2i", 0.3196, 0.0388, 0.5025], ["H", "2i", 0.3426, 0.6381, 0.946], ["H", "2i", 0.3585, 0.5021, 0.4308], ["H", "2i", 0.3865, 0.256, 0.3956], ["H", "2i", 0.3702, 0.1513, 0.6901], ["O", "2i", 0.429, 0.5171, 0.8312], ["N", "2i", 0.1788, 0.9858, 0.1654], ["N", "2i", 0.2202, 0.8281, 0.0232], ["N", "2i", 0.2453, 0.0067, 0.2811], ["N", "2i", 0.3342, 0.6794, 0.0287]], "relaxed_in": "r²SCAN+rVV10", "starting_structure": "a measured one from the Crystallography Open Database"}, "values": {"mean_charges_e": {"C": 0.42, "H": 0.1, "O": -1.26, "N": -0.88}, "charges_of_unlike_sites_e": {"C1": -0.04, "C2": 0.69, "C3": -0.02, "C4": 1.19, "C5": -0.02, "C6": -0.01, "C7": 0.05, "C8": 1.52, "H1": 0.04, "H2": 0.48, "H3": 0.04, "H4": 0.03, "H5": 0.01, "H6": 0.04, "H7": 0.04, "H8": 0.01, "H9": 0.03, "H10": 0.03, "H11": 0.53, "H12": 0.03, "H13": 0.05, "H14": 0.05, "N1": -0.92, "N2": -0.84, "N3": -0.82, "N4": -0.95}, "mean_basin_volumes_Å3": {"C": 8.0, "H": 6.1, "O": 18.1, "N": 13.8}}, "ground_state": {"method": "r²SCAN+rVV10", "program": "our DFT code", "energy_above_hull_meV_per_atom": 202, "magnetic_order": "none"}, "notes_on_the_results": {"notes": ["The remaining notes are on the crystal's structure and ground state.", "Its volume ends 10% smaller than in the measured structure from which it began. The calculation leaves out thermal and zero-point expansion."]}, "run_times": {"this_property": ["Our DFT code, r²SCAN+rVV10 single point with Bader charges (54 atoms, 96 k-points): 27 s on 16 vCPUs (AMD EPYC)."]}}